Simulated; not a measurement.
{"formula": "LaZnBiO", "space_group": "P4/nmm", "property": "dielectric response", "method": {"name": "r²SCAN perturbation theory, at 0 K", "program": "dft", "known_error": "In our tests against measurements, in r²SCAN, electronic permittivities were typically 5% off (81 crystals)."}, "notes": ["The remaining notes are on the crystal's structure and ground state.", "Without spin–orbit coupling, the gap in r²SCAN of a compound of Pb, Bi or Po can be far wider than the real one, as it is in PbTe and Bi₂Te₃.", "With spin–orbit coupling a gap in r²SCAN is usually too narrow, so it needn't be nearer the real one than the gap without."], "caution": "Some of these results are doubtful; see the notes after them.", "values": {"static_permittivity": null, "electronic_permittivity": null, "ionic_permittivity": null, "refractive_index": null, "principal_refractive_indices": null, "birefringence": null, "reflectance_below_the_gap": null, "electronic_polarisability_Å3_per_formula_unit": null, "static_permittivity_tensor": null, "electronic_permittivity_tensor": null, "born_charges_e": null, "infrared_active_frequencies_cm-1": null, "permittivity_that_each_adds": null, "other_optical_frequencies_cm-1": null, "highest_polar_longitudinal_frequency_cm-1": null}, "structure": {"origin_choice": 2, "cell": {"a": 4.274, "c": 9.781}, "sites": [["La", "2c", 0.25, 0.25, 0.3839], ["Zn", "2a", 0.75, 0.25, 0], ["Bi", "2c", 0.25, 0.25, 0.8168], ["O", "2b", 0.75, 0.25, 0.5]], "relaxed_in": "r²SCAN", "starting_structure": "a calculated one from the Alexandria database"}, "ground_state": {"method": "r²SCAN", "program": "dft", "energy_above_hull_meV_per_atom": 7, "magnetic_order": "none"}, "notes_on_the_results": {"notes": ["The k-mesh may be coarse for the vibrations. It wasn't refined further, since a small error in their forces would change the static permittivity by under 4%.", "The numbers that follow are only as calculated, and are too unsure to count as results. In r²SCAN the least direct gap is only 0.21 eV, under our limit of 0.3 eV, below which the response to a field may not be converged.", "Electronic permittivity ε∞, with the ions held: 13.66 in the plane of a and b and 9.29 along c, with a mean of 12.20. Well below the gap and above the vibrations, the mean gives a refractive index of 3.493, and the birefringence is 0.647, with the lower index for a field along c. The least direct gap is only 0.21 eV in r²SCAN, whose gaps are usually too narrow, and spin–orbit coupling is left out, so the electronic permittivity and the figures that follow from it may be far off.", "Born charges in e, as means over directions: La +5.25 (principal values +4.88, +4.88 and +6.00), Zn +1.73 (principal values +0.94, +2.12 and +2.12), Bi −3.01 (principal values −3.46, −3.46 and −2.13), O −3.96 (principal values −4.80, −3.54 and −3.54).", "Static permittivity, with the ions free and the cell held: 30.0 in the plane of a and b and 26.9 along c, with a mean of 29.0. Of the 16.8 that the ions add to the mean permittivity, 5.02 comes from the vibration at 259 cm⁻¹ (kinetic energy 91% O), 4.54 from that at 112 cm⁻¹ (66% Zn and 32% Bi) and 3.15 from that at 64 cm⁻¹ (61% La and 32% Bi). The lowest vibration that adds 0.1 or more is at 54 cm⁻¹ (57% La, 19% Zn and 19% Bi), and adds 1.35. The polar vibrations' mean frequency, weighted by what each adds and taken over inverse squares, is 99 cm⁻¹.", "Optical vibrations at Γ, without the longitudinal shift, in cm⁻¹: 28 (×2), 54* (×2), 64*, 108, 112* (×2), 118, 119 (×2), 135 (×2), 166, 178*, 259* (×2), 284, 369*, 370 (×2). Those marked * are infrared-active. The lowest optical vibration's kinetic energy is 79% Bi and 19% Zn, and the highest one's 100% O. With the field that a long polar wave brings, the highest frequency in any direction is 483 cm⁻¹, and that vibration's kinetic energy is 90% O.", "Spin–orbit coupling closes the gap in r²SCAN, so these values, which leave it out, may be far off."]}, "run_times": {"this_property": ["r²SCAN DFPT Γ-point phonons, permittivity and Born charges with their ground state (8 atoms, 216 k-points, further k-points of its own for the field's response): 94 s on 16 vCPUs (Intel Xeon)."]}}